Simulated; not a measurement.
{"formula": "Li4FeN2", "space_group": "P-1", "property": "lattice thermal conductivity", "of": {"temperature_K": 300}, "method": {"name": "the phonons' Boltzmann equation with three-phonon, four-phonon and isotope scattering but none by spins, and wave-like tunnelling between branches, on forces from r²SCAN", "program": "The DFT code, phono3py 4.13 and FourPhonon 1.3, with our own scripts for the force constants", "known_error": "In our test of r²SCAN near 300 K on 7 crystals with such strongly damped phonons, it was typically a factor of 1.4 from the measured value, and mostly too low. None of those was a metal or a magnet, or held hydrogen."}, "notes": ["The crystal is taken as perfectly ordered, and any mixing of its elements on one kind of site, as in a solid solution, would usually lower the conductivity, and greatly if their masses differ widely.", "The conductivity is a mean over directions, for the perfect lattice as it is at 0 K, whether or not that survives to this temperature.", "The force constants were fitted to the forces in 70 randomly displaced supercells, with Born charges found by perturbation theory with PBEsol+U, on the crystal as relaxed in that, with a U of 3.5 eV on Fe.", "The forces are those of the antiferromagnetic state that was calculated, at 0 K. Heat that the spins carry is left out, and so is their scattering of phonons. That scattering would lower the lattice's part, above all where the spins are disordered. In our test at 300 K, MnF₂, MnO and MnTe, and NiO and Fe₂O₃ with a U, came out at 0.7 to 1.4 times their measured conductivities, but Cr₂O₃ at 3.4 times.", "The strongest bonds set the cubic forces' share, which says little of a loosely held atom.", "The carriers' medians are weighted by the heat that each mode carries, and that of the free path needn't be the product of the other two. These medians follow whichever modes still carry the heat, so more scattering can raise them.", "Branches are counted from the lowest at each wavevector.", "The phonons' mesh has 567 wavevectors, and a listed mode's share of the heat is that of all its equivalent wavevectors together. The modes nearest Γ also stand for the longer waves that the mesh misses, so their shares, and those of the lowest frequencies, depend on the mesh.", "Tunnelling between branches is in the conductivity, and is left out of the shares of the heat and of the medians.", "An element's sites are numbered in the order in which the structure lists them.", "The heat capacity and the diffusivity too are the vibrations' alone.", "Wavevectors q are in the reciprocal axes of the conventional cell.", "The remaining notes are on the crystal's structure and ground state.", "r²SCAN can choose the wrong magnetic order, or give one to a crystal that really has none.", "r²SCAN puts the magnetic metals Cr, Fe and Co too low in energy beside many of their compounds, so this crystal's energy above the hull may be too high."], "caution": "Some of these results are doubtful; see the notes after them.", "values": {"conductivity_W_per_m_K": 3.8, "conductivity_by_axis_W_per_m_K": {"a": 3.8, "b": 3.2, "c": 4.2}, "isotopically_pure_conductivity_W_per_m_K": 3.8, "conductivity_in_100_nm_grains_W_per_m_K": 3.0, "conductivity_by_axis_within_one_100_nm_grain_W_per_m_K": {"a": 3.0, "b": 2.6, "c": 3.4}, "frequency_below_which_heat_is_carried_in_100_nm_grains_cm-1": {"50%": 78, "90%": 211}, "percent_of_heat_by_the_lowest_three_branches_in_100_nm_grains": 79, "lattice_thermal_diffusivity_mm2_per_s": 1.5, "isochoric_heat_capacity_MJ_per_m3_K": 2.59, "heat_carriers": {"median_free_path_nm": 17, "median_speed_km_per_s": 3.4, "median_lifetime_ps": 4.7, "percent_of_heat_capacity_that_carries_half_the_heat": 0.97}, "frequency_below_which_heat_is_carried_cm-1": {"50%": 70, "90%": 171}, "percent_of_heat_by_frequency_cm-1": {"0 to 50": 30, "50 to 100": 44, "100 to 150": 14, "150 to 200": 4, "200 to 250": 3, "250 to 300": 2, "over 300": 4}, "percent_of_heat_by_branch": {"1": 31, "2": 26, "3": 27, "4": 4, "5": 1, "6": 1, "7 to 42": 10}, "modes_that_carry_the_most_heat": [{"branch": 3, "at": "q = (1/9, 1/9, 0)", "equivalent_wavevectors": 2, "frequency_cm-1": 48, "speed_km_per_s": 5.5, "lifetime_ps": 19, "percent_of_heat": 2.8}, {"branch": 3, "at": "q = (1/9, 0, 1/7)", "equivalent_wavevectors": 2, "frequency_cm-1": 59, "speed_km_per_s": 6.6, "lifetime_ps": 12, "percent_of_heat": 2.5}, {"branch": 3, "at": "q = (1/9, 0, 0)", "equivalent_wavevectors": 2, "frequency_cm-1": 49, "speed_km_per_s": 5.8, "lifetime_ps": 15, "percent_of_heat": 2.4}, {"branch": 3, "at": "q = (0, 0, 1/7)", "equivalent_wavevectors": 2, "frequency_cm-1": 53, "speed_km_per_s": 6.8, "lifetime_ps": 11, "percent_of_heat": 2.4}, {"branch": 2, "at": "q = (1/9, 0, 0)", "equivalent_wavevectors": 2, "frequency_cm-1": 28, "speed_km_per_s": 3.4, "lifetime_ps": 38, "percent_of_heat": 2.0}, {"branch": 1, "at": "q = (0, 0, 1/7)", "equivalent_wavevectors": 2, "frequency_cm-1": 25, "speed_km_per_s": 3.3, "lifetime_ps": 37, "percent_of_heat": 2.0}, {"branch": 1, "at": "q = (1/9, 0, 1/7)", "equivalent_wavevectors": 2, "frequency_cm-1": 33, "speed_km_per_s": 3.7, "lifetime_ps": 20, "percent_of_heat": 1.4}, {"branch": 1, "at": "q = (0, 1/9, 0)", "equivalent_wavevectors": 2, "frequency_cm-1": 17, "speed_km_per_s": 2.9, "lifetime_ps": 37, "percent_of_heat": 1.4}], "heat_capacity_weighted_anharmonic_linewidth_percent_of_frequency": 4.2, "cubic_forces_at_classical_thermal_displacements_percent_of_harmonic": 22, "four_phonon_percent_of_heat_carrying_phonons_scattering": 9, "tunnelling_percent_of_conductivity": 12}, "structure": {"cell": {"a": 5.173, "b": 5.768, "c": 6.706, "alpha": 89.96, "beta": 69.53, "gamma": 65.23}, "sites": [["Li", "2i", 0.0342, 0.3664, 0.3607], ["Li", "2i", 0.0845, 0.3395, 0.8597], ["Li", "2i", 0.1728, 0.9319, 0.0874], ["Li", "2i", 0.2212, 0.8885, 0.5591], ["Fe", "2i", 0.4843, 0.5044, 0.1783], ["N", "2i", 0.0961, 0.725, 0.3462], ["N", "2i", 0.14, 0.7069, 0.8381]], "relaxed_in": "r²SCAN", "starting_structure": "a calculated one from the Materials Project"}, "ground_state": {"method": "r²SCAN", "program": "dft", "energy_above_hull_meV_per_atom": 103, "magnetic_order": "antiferromagnetic"}, "notes_on_the_results": {"notes": ["The conductivity would be 9% higher without four-phonon scattering, and unchanged in the relaxation-time approximation.", "Our own correction for the longest sound waves, which phono3py's mesh samples poorly, gives 13% of the conductivity.", "The grains' walls are taken to scatter every phonon. The conductivity in grains includes 0.47 W/(m K) of tunnelling, which was calculated again with the walls' scattering added to the modes' widths. The values by axis within one grain include tunnelling.", "Tunnelling isn't calculated again for the mean values without four-phonon scattering and with one isotope of each element, but is held at 0.47 W/(m K).", "By the fitted force constants, the lowest optical mode at Γ is 117 cm⁻¹, with 51% of its kinetic energy on Fe, 34% on Li (21% on Li1) and 15% on N; and the lowest mode of the waves that double the cell, at q = (0, 1/2, 0), is 43 cm⁻¹, moving the atoms mostly along a, with 64% of its kinetic energy on Fe, 19% on N and 17% on Li. A mode can be low because its atoms are heavy, so these shares needn't show which atom is held most loosely.", "At 300 K its phonons are strongly damped. Heat then also shifts their frequencies, which is left out, and can change the value by a third or more.", "A separate calculation of its harmonic spectrum, by frozen waves, found no imaginary mode at its own wavevectors.", "The remaining notes are on the crystal's structure and ground state.", "The crystal's relaxation began in space group Immm with 7 atoms in the primitive cell, and didn't keep that symmetry.", "Against the structure on which the magnetic orders were first compared, the lowest one's relaxation strains the crystal by up to 9.1% and shifts atoms by up to 0.77 Å.", "Without a U, the gap in r²SCAN of a compound with moments on an open d shell can be several times too narrow."]}, "run_times": {"this_property": ["Drawing of randomly displaced supercells: 3 s on 4 vCPUs (AMD EPYC).", "r²SCAN single point, 74 runs (spin-polarised): from 14 s (84 atoms, 2×2×2 k-mesh) to 3.0 min (140 atoms, 9 k-points) on 16 vCPUs, summing to 78 min.", "PBEsol+U single point, 4 runs (28 atoms, spin-polarised): from 14 s (144 k-points) to 30 s (120 k-points) on 16 vCPUs, summing to 85 s.", "PBEsol+U search for the lowest filling of the orbitals (28 atoms, 8 k-points, spin-polarised, light settings): 60 s on 4 vCPUs (Intel Xeon).", "PBEsol+U relaxation (28 atoms, 60 k-points, spin-polarised, 7 steps): 61 s on 16 vCPUs (Intel Xeon).", "PBEsol+U single point with band energies, 3 runs (28 atoms, 120 k-points, spin-polarised): from 30 s (bands at 60 k-points) to 55 s (bands at 216 k-points) on 16 vCPUs (Intel Xeon), summing to 2.0 min.", "PBEsol+U DFPT permittivity and Born charges with their ground state (28 atoms, 120 k-points, 480-point k-mesh for the field's response in a reduced basis, spin-polarised): 8.0 min on 32 vCPUs (AMD EPYC).", "phono3py and FourPhonon, phonon Boltzmann transport with three-phonon scattering and randomly sampled four-phonon processes, after a fit of force constants to given forces (14 atoms, 567 three-phonon q-points): 9.2 min on 16 vCPUs (AMD EPYC).", "Together these used 29 vCPU-hours."]}}